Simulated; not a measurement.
{"formula": "K2PbInBr5", "space_group": "Cmc2_1", "property": "electric field gradients and quadrupole couplings", "method": {"name": "r²SCAN+rVV10", "program": "dft", "known_error": "In our tests on 74 crystals, 83 quadrupole couplings of various elements lay typically 10% from the measured ones, and within 25% four times in five, though small ones can be far off."}, "notes": ["The gradients are for atoms at rest. Vzz is the tensor's principal value of largest size. A coupling is the size of eQVzz/h, for the isotope's tabulated quadrupole moment Q (Stone, IAEA, INDC(NDS)-0833, 2021). A site's number counts its element's sites in the structure's order.", "Spin–orbit coupling is left out, which can move the gradients at and beside Pb and In. In our tests it moved some heavy elements' by next to nothing, and Bi's in Bi₂Se₃ by over half.", "We haven't compared a gradient at Pb with measurement, so the known error doesn't cover it.", "The remaining notes are on the crystal's structure and ground state.", "Without spin–orbit coupling, the gap in r²SCAN+rVV10 of a halide of Tl or Pb is typically about 10% too narrow.", "With spin–orbit coupling a gap in r²SCAN+rVV10 is usually too narrow, so it needn't be nearer the real one than the gap without."], "caution": "Some of these results are doubtful; see the notes after them.", "values": {"sites": {"K1": {"Vzz_1e21_V_per_m2": 1.16, "asymmetry": 0.81, "isotope": "39K", "quadrupole_coupling_size_MHz": 1.69, "highest_NQR_line_MHz": 0.932}, "K2": {"Vzz_1e21_V_per_m2": -0.94, "asymmetry": 0.36, "isotope": "39K", "quadrupole_coupling_size_MHz": 1.37, "highest_NQR_line_MHz": 0.702}, "Pb": {"Vzz_1e21_V_per_m2": -7.83, "asymmetry": 0.34}, "In": {"Vzz_1e21_V_per_m2": 4.42, "asymmetry": 0.38, "isotope": "115In", "quadrupole_coupling_size_MHz": 82.5, "highest_NQR_line_MHz": 13.6}, "Br1": {"Vzz_1e21_V_per_m2": 6.04, "asymmetry": 0.6, "Vzz_axis": "at 14° to its shortest bond (to Pb)", "isotope": "79Br", "quadrupole_coupling_size_MHz": 45.1, "highest_NQR_line_MHz": 23.9}, "Br2": {"Vzz_1e21_V_per_m2": -8.33, "asymmetry": 0.02, "Vzz_axis": "along b (towards a neighbouring K)", "isotope": "79Br", "quadrupole_coupling_size_MHz": 62.1, "highest_NQR_line_MHz": 31.1}, "Br3": {"Vzz_1e21_V_per_m2": -11.4, "asymmetry": 0.19, "Vzz_axis": "along b", "isotope": "79Br", "quadrupole_coupling_size_MHz": 85.3, "highest_NQR_line_MHz": 42.9}, "Br4": {"Vzz_1e21_V_per_m2": 18.6, "asymmetry": 0.14, "Vzz_axis": "towards a neighbouring Pb", "isotope": "79Br", "quadrupole_coupling_size_MHz": 139, "highest_NQR_line_MHz": 69.8}, "Br5": {"Vzz_1e21_V_per_m2": 1.91, "asymmetry": 0.06, "Vzz_axis": "at 44° to its shortest bond (to K)", "isotope": "79Br", "quadrupole_coupling_size_MHz": 14.3, "highest_NQR_line_MHz": 7.15}}}, "structure": {"cell": {"a": 4.376, "b": 18.878, "c": 16.468}, "sites": [["K", "4a", 0, 0.0528, 0], ["K", "4a", 0, 0.1535, 0.4031], ["Pb", "4a", 0, 0.2606, 0.624], ["In", "4a", 0, 0.4413, 0.2265], ["Br", "4a", 0, 0.1013, 0.5961], ["Br", "4a", 0, 0.2297, 0.9892], ["Br", "4a", 0, 0.2563, 0.2471], ["Br", "4a", 0, 0.4165, 0.6418], ["Br", "4a", 0, 0.4694, 0.8934]], "relaxed_in": "r²SCAN+rVV10", "starting_structure": "a calculated one from the Alexandria database"}, "ground_state": {"method": "r²SCAN+rVV10", "program": "dft", "energy_above_hull_meV_per_atom": 71, "magnetic_order": "none"}, "notes_on_the_results": {"notes": ["By Löwdin's projections, Br2's p orbital along the axis of Vzz holds 1.93 electrons, and the two across it 1.82 each on average; Br3's p orbital along the axis of Vzz holds 1.89 electrons, and the two across it 1.78 each on average; Br4's p orbital along the axis of Vzz holds 1.68 electrons, and the two across it 1.92 each on average. These counts move charge from anions to cations, so they compare only between sites with like neighbours, and to about 0.03 electron. In our tests such counts followed large changes of a gradient, but not always those of about 10%.", "Where the asymmetry is near 1, Vzz's sign and axis say little."]}, "run_times": {"this_property": ["r²SCAN+rVV10 single point with electric field gradients (18 atoms, 80 k-points): 29 s on 16 vCPUs (Intel Xeon).", "r²SCAN+rVV10 single point (18 atoms, 80 k-points): 44 s on 16 vCPUs (Intel Xeon).", "Together these used 19 vCPU-minutes."]}}